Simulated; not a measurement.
{"formula": "YTa3O9", "space_group": "P1", "property": "band gap", "method": {"name": "HSE06, without phonons or spin–orbit coupling, but for the values that name the coupling", "program": "dft"}, "notes": ["The change that spin–orbit coupling makes to the gap is from HSE06 made self-consistent with it.", "Coordinates of k are in the reciprocal axes of the conventional cell."], "caution": "The crystal's structure or ground state is in some doubt; see the notes after the results.", "structure": {"cell": {"a": 5.415, "b": 8.718, "c": 8.772, "alpha": 66.35, "beta": 72.02, "gamma": 72.33}, "sites": [["Y", "1a", 0, 0, 0], ["Y", "1a", 0.3315, 0.3256, 0.0008], ["Ta", "1a", 0.0809, 0.6015, 0.2539], ["Ta", "1a", 0.2448, 0.77, 0.7521], ["Ta", "1a", 0.4, 0.9308, 0.2701], ["Ta", "1a", 0.5833, 0.1103, 0.737], ["Ta", "1a", 0.7252, 0.2799, 0.2524], ["Ta", "1a", 0.8971, 0.452, 0.741], ["O", "1a", 0.011, 0.5223, 0.5004], ["O", "1a", 0.0637, 0.1196, 0.1872], ["O", "1a", 0.1182, 0.5656, 0.7926], ["O", "1a", 0.1219, 0.7132, 0.0014], ["O", "1a", 0.1896, 0.2438, 0.8113], ["O", "1a", 0.2336, 0.8036, 0.2113], ["O", "1a", 0.2676, 0.8567, 0.5075], ["O", "1a", 0.3841, 0.9445, 0.7834], ["O", "1a", 0.4327, 0.4721, 0.2425], ["O", "1a", 0.4975, 0.1366, 0.2618], ["O", "1a", 0.5501, 0.0528, 0.0021], ["O", "1a", 0.5971, 0.6412, 0.7435], ["O", "1a", 0.6628, 0.1905, 0.4962], ["O", "1a", 0.6677, 0.3165, 0.741], ["O", "1a", 0.7405, 0.3536, 0.999], ["O", "1a", 0.7431, 0.7902, 0.2576], ["O", "1a", 0.9167, 0.9646, 0.7592], ["O", "1a", 0.9763, 0.425, 0.2169]], "relaxed_in": "r²SCAN", "starting_structure": "a calculated one from the Alexandria database"}, "values": {"band_gap_eV": 4.54, "gap_type": "direct", "valence_top_at": "Γ", "conduction_bottom_at": "Γ", "least_direct_gap_eV": 4.54, "band_gap_with_spin_orbit_eV": 4.47, "least_direct_gap_with_spin_orbit_eV": 4.47}, "ground_state": {"method": "r²SCAN", "program": "dft", "energy_above_hull_meV_per_atom": 46, "band_gap_eV": 3.49, "band_gap_with_spin_orbit_eV": 3.43, "magnetic_order": "none"}, "notes_on_the_results": {"notes": ["The valence bands are as high at the zone-boundary point k = (0.5, 0, 0.5), to within 0.01 eV.", "The remaining notes are on the crystal's structure and ground state.", "Another structure of this formula, one from the Materials Project in space group P2_1/m, lies 45 meV per atom below the crystal."], "on_the_method": {"known_error": "In our tests on 35 oxides of early transition metals to which it gave over 4 eV, HSE06's gap was always wider than the measured one, mostly an edge of absorption, by 1.0 eV on average."}}, "run_times": {"this_property": ["HSE06 single point with band energies, 2 runs (26 atoms): 51 s (12 k-points, bands at 2 k-points) and 71 s (18 k-points, bands at 8 k-points) on 16 vCPUs (AMD EPYC).", "HSE06+SOC single point with band energies (26 atoms, 12 k-points, bands at 2 k-points): 3.6 min on 32 vCPUs (AMD EPYC).", "Together these used 2.5 vCPU-hours."]}}